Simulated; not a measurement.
{"formula": "BaMoF7", "space_group": "P2_1/m", "property": "magnetic ground state among collinear orders", "method": {"name": "r²SCAN+U (U = 2.7 eV on Mo)", "program": "dft", "known_error": "On oxides and halides with a U in our tests, it told rightly whether a magnet has a net moment or is an antiferromagnet in 158 of 184, missed measured ordered moments by 0.3 μB on average, and gave an order to 10 of 11 that really have none. Its competing phases and elements may have used one too. Put on one zero, their energies agreed within 0.13 meV per atom in nine of ten, but about one magnetic run in fifty ended in another state."}, "notes": ["The moments are spins alone, and a site's is that within a sphere whose radius is about 0.4 of its atom's shortest bond. That holds only a third to three quarters of a 4d or 5d ion's spin.", "The gap in r²SCAN+U may be too narrow, but a U on Mo or W can also open a gap in a crystal that is really a metal.", "A U can give moments to a compound with one d electron that really has none, as it does the metal SrVO₃, and VO₂, whose ions really pair."], "caution": "Some of these results are doubtful; see the notes after them.", "values": {"magnetic_order": "ferromagnetic", "kind_of_order_is_decided_in_this_method": false, "net_moment_μB_per_formula_unit": 1.0, "magnetisation_T": 0.09, "site_moments_μB": {"Mo": 0.55}, "list_of_orders": [{"order": "parallel spins", "energy_meV_per_magnetic_atom": 0}, {"order": "spins opposed in none of the Mo–Mo pairs at 4.86 Å, all at 5.01 Å, none at 5.38 Å and none at 6.91 Å", "energy_meV_per_magnetic_atom": 0.0}, {"order": "spins opposed in none of the Mo–Mo pairs at 4.86 Å, none at 5.01 Å, all at 5.38 Å and all at 6.91 Å", "energy_meV_per_magnetic_atom": 0.2}, {"order": "spins opposed in half of the Mo–Mo pairs at 4.86 Å, none at 5.01 Å, half at 5.38 Å and all at 6.91 Å", "energy_meV_per_magnetic_atom": 0.2}, {"order": "spins opposed in all of the Mo–Mo pairs at 4.86 Å, none at 5.01 Å, none at 5.38 Å and all at 6.91 Å", "energy_meV_per_magnetic_atom": 0.2}]}, "structure": {"cell": {"a": 5.006, "b": 7.483, "c": 6.909, "beta": 94.16}, "sites": [["Ba", "2e", 0.0351, 0.25, 0.3015], ["Mo", "2e", 0.4556, 0.25, 0.776], ["F", "2e", 0.1513, 0.25, 0.9329], ["F", "2e", 0.5789, 0.25, 0.5125], ["F", "2e", 0.6144, 0.25, 0.0428], ["F", "4f", 0.1984, 0.0802, 0.6439], ["F", "4f", 0.3272, 0.5408, 0.2062]], "relaxed_in": "r²SCAN+U (U = 2.7 eV on Mo)", "starting_structure": "a guess, made by putting other elements into another crystal's structure, and relaxing or resizing it with learned potentials"}, "ground_state": {"method": "r²SCAN+U", "program": "dft", "energy_above_hull_meV_per_atom": 0}, "notes_on_the_results": {"notes": ["By their coarse meshes of k-points, the list's energies can be several meV off.", "The lowest orders that were compared lie within 1 meV per magnetic atom of each other, so in this method the crystal would order only below about 10 K, if at all, unless other pairs of spins couple more strongly.", "Learned potentials relaxed some other structures of this formula and put them higher, and DFT didn't calculate them, so one may still be lower.", "The magnetic order is undecided, since the lowest states are too close to rank with confidence. One of them has opposed spins and no net moment, and the values are for another.", "This is the lowest state found from 13 collinear starts. The list's distances and energies, per Mo, are from rougher runs with fewer k-points, on the structure relaxed from parallel spins. With the full k-points, and relaxed only where that promised a gain, the best other state lies within 0.1 meV per Mo of it. The gap depends on the order: in r²SCAN+U and on the same k-points, another state, with opposed spins and no net moment, has a gap that is 0.06 eV wider. In the rougher runs, an opposed order at +0.4 meV per Mo has a gap in r²SCAN+U that is 0.11 eV wider than parallel spins'. The list leaves out further states, from +0.2 up.", "The electrons with a U may settle in several states, and this is the lowest that a search found in this cell. A run that starts from free atoms' orbitals, with high parallel spins, ends instead in another insulating state. That lies 2 meV per atom above the lowest state that a search of the orbitals finds, with both on a starting guess that a learned potential had relaxed and DFT hadn't."]}}